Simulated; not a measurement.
{"what": "Modifying a surface, as before an etch: OH replaced by Br, on a rearranged form of hydroxylated β-Ga₂O₃(010), with terminal OH and bridging OH", "coverage": "3 exchanges in the cell, which is 2.2 per nm², or 3/2 for each (1×1) cell of the unreconstructed face", "series": "The coverage changes, through 1, 3, 7 and 10 in the cell.", "method": "Plane-wave PAW DFT in our DFT code, with a smooth cutoff centred on 570 eV, a Γ-centred 2×2 mesh, a dipole correction, and Gaussian smearing of 0.02 eV, extrapolated to zero. Slabs and gases were relaxed in r²SCAN+rVV10. RPBE, rev-vdW-DF2 and HSE06 are single points on the r²SCAN+rVV10 structures and lattice, and of those only rev-vdW-DF2 has dispersion. The cell keeps the untreated lattice, so a modified layer can be strained. Energies have no zero-point, thermal or spin–orbit terms, and none is a barrier. Each slab's energy had a search for lower electronic states, spin-polarised ones included (a lighter one in HSE06). Each gas is the lowest of a few shapes, in each functional's own lowest spin, which needn't be the measured ground state.", "starting_surface": "Ga₄₈H₃₂O₈₈, over 137.4 Å². The slab was cut from the bulk crystal, with 6 planes, of which the lowest 2 are held. Water was split on it, at places that were sought with the learned potential PET-MAD and ranked in r²SCAN+rVV10. Its back has the same ending, which is held too. All that, and any count in its name, describes the surface as it was first made. A further search with nothing added, on learned potentials and then in DFT, found a rearranged form, which is the start here. Its energy against the first, in eV a cell, is -0.88 in r²SCAN+rVV10, +0.19 in RPBE and -0.45 in rev-vdW-DF2. Back bonds broken: 10 Ga–O. New ones: 11 Ga–O. It has 6 fewer OH and 3 more H₂O. Atoms other than H, N, O, S and halogens that lie over 1.2 Å from the first places that they best match: 7 Ga (up to 1.9 Å). A real surface needn't have this form.", "search": "Basin hopping with short anneals, on the learned potentials PET-MAD-XS and PET-MAD-S (1.6), which have no spin, tried 5,274 structures, with the added atoms on the surface, in its bonds and beneath it. The lowest from a search that began on the surface as it was first made was a start and a candidate too. The lowest structures at a neighbouring coverage (after a further search) and with other added elements were also tried here, first on a learned potential. The surface's own atoms could move, but none was added or lost beyond the exchange, which fixes only the net composition. A structure didn't count if a molecule had come off (but for a hydride that hydrogen bonds hold), if two like added atoms had bonded, if one lay among the held atoms, or if it stood over 6 Å above the starting top. DFT calculated 18 of them and relaxed 16, with PET-MAD-S choosing the optimiser's steps. The lowest in this cell needn't be the real surface's form, nor one that it can reach.", "known_errors": "This surface's values haven't been checked against measurements. On elemental metals, r²SCAN+rVV10 overbound 14 measured adatoms by a mean 12% of their bonds (0.41 eV), and RPBE erred by 5%. Against nine measured enthalpies of reactions among main-group gases, the bare electronic energies were off by a mean 2% (0.16 eV) in r²SCAN+rVV10, 8% in RPBE, 5% in rev-vdW-DF2 and 2% in HSE06. Against four of tungsten's fluorides, which also lack spin–orbit coupling, r²SCAN+rVV10 overbound by a mean 7% (0.9 eV). Removal energies haven't been checked against measurements, and aren't etch rates. They can jump by several eV between coverages, with how well the hole heals. Of about 1,600 whose remaining atoms another calculation also reached, a fifth were over 10% lower with the rest in its lowest known form. RPBE's removal energies can be far below the others'. In one test each on Si, TiN and HfO₂, relaxing the slabs in RPBE at its own volume raised them by 1, 5 and 19% (up to 0.65 eV), which closed under a fifth of that difference. A second search, twice as hard and from another seed, ended over 0.05 eV a cell above or below the first in 3 of 78 plain overlayers, and in 33 of 76 rebuilt layers. Those 33 differed by a median 3% of the mean reaction energy (0.04 eV), and four by over 10%. On the same structures and one k-point, VASP differed from our DFT code by a mean 0.7% in both 173 reaction energies (0.01 eV) and 100 removal energies (0.03 eV).", "lowest_structure_in_r²SCAN+rVV10": "The added atoms lie on the surface, and break none of its back bonds. The starting surface had 1 H₂O more.", "reaction_energies_eV (negative is downhill)": [{"reaction": "OH(surface) + HBr(g) → Br(surface) + H₂O(g)", "mean_from_the_starting_surface": {"r²SCAN+rVV10": -0.51, "RPBE": -0.48, "rev-vdW-DF2": -0.46, "HSE06": -0.53}, "methods_on_its_sign": "they agree", "mean_from_1_to_3_in_the_cell": {"r²SCAN+rVV10": -0.49, "RPBE": -0.42, "rev-vdW-DF2": -0.42, "HSE06": -0.49}}, {"reaction": "OH(surface) + 1/2 Br₂(g) → Br(surface) + 1/2 O₂(g) + 1/2 H₂(g)", "mean_from_the_starting_surface": {"r²SCAN+rVV10": 1.45, "RPBE": 1.4, "rev-vdW-DF2": 1.52, "HSE06": 1.54}, "methods_on_its_sign": "they agree"}], "the_modified_layer": {"about": "All in r²SCAN+rVV10, as means over each group. For the surface's own atoms, two numbers are the values before and after the modification. Bonds are judged by distance. A back bond joins two of the starting surface's atoms, other than H and terminal groups, and counts as broken once it's 25% longer or another atom has gone into it. ICOHP (more negative for a stronger covalent bond, and not a bond energy) and the bond order ICOBI come from our DFT code's own, still provisional projection, and compare only between bonds of the same elements. Bader's charges are left out where their basins are in doubt. Löwdin's depend on the projection, and show only trends.", "added_atoms": [{"atoms": "3 Br, bonded to 1 Ga", "height_over_those_Å": 2.13, "Bader_charge_e": -0.57, "Löwdin_charge_e": -0.24, "Br–Ga": {"length_Å": 2.354, "range_Å": [2.32, 2.38], "ICOHP_eV": -6.02, "ICOBI": 0.82}}], "lowest_and_highest_added_atom_over_the_starting_top_Å": [-0.13, 0.06], "mean_distance_to_the_nearest_like_added_atom_Å": {"Br": 4.63}, "the_surface's_atoms": [{"atoms": "3 Ga, bonded to 1 Br of the added atoms", "rise_Å": 0.12, "Bader_charge_e": [1.96, 1.85], "change_of_Löwdin_charge_e": -0.17, "back_bonds_an_atom": {"before": 3.3, "kept": 3.3}, "kept_back_bonds": {"to": "O", "length_Å": [1.86, 1.885], "ICOHP_eV": [-5.93, -5.47], "ICOBI": [0.615, 0.573]}}], "broken_back_bonds_in_the_cell": 0}, "levels_eV": {"about": "The edges are the highest filled and lowest empty levels on the mesh, from the vacuum over the top face. The whole slab's are often states of its untreated back, so the upper half's take only levels with a third or more of their weight above about the starting slab's middle, and can jump by 1 eV or more as a level crosses that share. They are a thin slab's, which may be surface states, and aren't the bulk's ionisation energy or electron affinity.", "edges": {"r²SCAN+rVV10": {"before": {"whole_slab": [-6.31, -2.84], "upper_half": [-6.39, -2.84]}, "after": {"whole_slab": [-7.04, -3.53], "upper_half": [-7.08, -3.53]}}, "HSE06": {"before": {"whole_slab": [-7.13, -2.46], "upper_half": [-7.17, -2.46]}, "after": {"whole_slab": [-7.73, -3.15], "upper_half": [-7.73, -3.15]}}}, "rise_of_the_vacuum_level_over_the_held_atoms'_potential": {"r²SCAN+rVV10": 0.75, "RPBE": 0.74, "rev-vdW-DF2": 0.69, "HSE06": 0.76}}, "other_structures": {"others_that_r²SCAN+rVV10_relaxed_to_within_0.01_to_0.2_eV_a_cell": 6, "some_with_other_sites_or_bonds (which needn't be the next lowest)": [{"r²SCAN+rVV10_energy_above_this_one_eV_a_cell": 0.09, "added_atoms": "3 Br bonded to 1 Ga. Broken bonds of the surface's own: 2. New ones: 1."}]}, "structure": {"about": "Relaxed in r²SCAN+rVV10, in Cartesian Å, and without its 104 deepest atoms.", "cell": [[11.595, 0.0, 0.0], [-2.913, 11.854, 0.0], [0.0, 0.0, 31.0]], "added": ["Br 4.28 3.88 13.83", "Br -1.06 8.14 13.79", "Br 10.05 4.13 13.64"], "others": ["H 7.17 11.33 13.67", "H 1.44 11.13 13.55", "H 7.24 0.79 13.49", "H -1.46 10.92 13.48", "O 4.32 11.81 13.01", "O 10.14 0.16 13.00", "O -1.45 11.75 12.99", "O 4.30 0.03 12.96", "O 4.53 7.71 12.94", "H 3.74 7.07 12.69", "H 5.28 7.13 12.66", "H 5.74 5.16 12.53", "H 2.20 2.11 12.46", "H -0.30 5.65 12.44", "H 8.44 9.42 12.29", "H 9.00 5.65 12.22", "H 2.00 5.97 12.16", "H 7.42 6.06 11.95", "O 2.88 6.22 11.86", "O 6.04 5.78 11.84", "O 8.43 6.34 11.82", "Ga 11.58 0.02 11.73", "Ga 5.79 0.01 11.72", "Ga 8.68 0.02 11.70", "Ga 4.31 2.95 11.70", "Ga -0.04 11.64 11.68", "O 2.73 1.91 11.67", "O 0.13 6.08 11.67", "Ga 10.06 2.89 11.63", "O 5.94 9.98 11.57", "O 0.05 1.94 11.54", "Ga -0.27 8.05 11.54", "O 2.90 9.93 11.53", "Ga 4.45 9.00 11.52", "O 5.79 1.92 11.52", "O 8.57 1.90 11.51", "O 8.66 9.93 11.50", "O 0.19 9.82 11.43", "O 1.47 0.06 10.29", "O 1.39 11.83 10.29", "O 7.24 11.82 10.28", "O 7.25 0.06 10.26", "O 4.30 4.02 10.20", "O 10.10 4.06 10.19", "Ga 7.17 2.10 10.19", "Ga 2.81 6.88 10.16", "Ga 7.26 9.81 10.15", "Ga 5.88 4.98 10.14", "Ga 1.58 9.82 10.12", "Ga 1.31 2.07 10.12", "Ga 0.08 4.99 10.11", "O 1.25 7.89 10.10", "Ga 8.62 7.03 10.07", "O 1.57 3.95 10.06", "O -1.36 7.83 10.06", "O 4.34 7.89 10.05", "O 7.38 3.97 10.02", "O 7.06 7.93 10.01"]}, "run_times": ["r²SCAN+rVV10 relaxation of the starting surface in our DFT code, with other functionals' single points, 2 runs (168 atoms): 1,103 to 1,606 s each on 16 vCPUs (AMD EPYC, Intel Xeon Platinum 8488C).", "r²SCAN+rVV10 relaxations of a gas in our DFT code, with other functionals' single points, 5 runs (2 to 3 atoms): 29 to 800 s each on 8 vCPUs (AMD EPYC).", "relaxations with the treatment undone, on the learned potential PET-MAD-S (1.6): 647 s on 16 vCPUs (AMD EPYC 9755).", "HSE06 single points in our DFT code, from r²SCAN+rVV10's states, 2 runs (165 to 168 atoms): 59 to 64 s each on one H100.", "basin hopping on the learned potentials PET-MAD-XS and PET-MAD-S (1.6), 4 runs (165 atoms): 2,585 to 3,960 s each on 16 vCPUs (AMD EPYC, Intel Xeon).", "r²SCAN+rVV10 relaxations of a coverage's candidates in our DFT code, with other functionals' single points (165 atoms): 5,369 s on 16 vCPUs (AMD EPYC 9755).", "relaxations with a learned potential, and not DFT, 2 runs (165 atoms): 2 to 3 s each on one shared H100.", "a look for atoms to remove, on the learned potential PET-MAD-S (1.6): 1 s on 16 vCPUs (AMD EPYC 9755)."]}